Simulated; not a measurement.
{"formula": "Ti5P3", "space_group": "P6_3/mcm", "property": "shifts of the vibrations at Γ with pressure", "method": {"name": "harmonic modes at Γ, from force constants by displacements in r²SCAN, in cells with 2% less and more volume, with the shape and atoms relaxed, in the same magnetic order", "program": "The DFT code, with our own scripts for the modes and their slopes", "known_error": "In our only test on a metal, Sb, the slope was nearly twice the measured one, while in 14 insulators without moments, half of 62 measured slopes, all under 10 cm⁻¹ per GPa, were met within 0.4."}, "notes": ["A Grüneisen parameter is −d ln ν/d ln V, and a slope is that times the frequency over the bulk modulus, both at zero pressure and 0 K.", "In our tests, two codes' Grüneisen parameters differed by up to 0.15 for lines above 170 cm⁻¹, and mostly by up to 0.4 for those from 90 to 150, and none under 90 was compared. For a line near 90 cm⁻¹ that pressure softens fast, they were −5.9 and −4.4.", "In our tests on 20 non-magnetic metals in r²SCAN, 1.5 times the k-points along each axis changed the highest line's Grüneisen parameter by 3% or less in 18, and by 10 and 14% in the other two.", "The k-points can move a metal's low modes far: in our tests a denser mesh raised one by half in one metal, and made a large imaginary one real in another."], "caution": "Some of these results are doubtful; see the notes after them.", "values": {"highest_mode_slope_cm-1_per_GPa": 4.8, "highest_mode_gruneisen_parameter": 1.73, "least_gruneisen_parameter_of_modes_from_50_cm-1": -1.0, "modes": [{"frequency_cm-1": 116, "symmetry": "E1g", "allowed_in": "Raman", "gruneisen_parameter": -1.0, "slope_cm-1_per_GPa": -0.7, "kinetic_energy_and_motion": "Ti 87%"}, {"frequency_cm-1": 147, "symmetry": "E2u", "allowed_in": "neither Raman nor infrared", "gruneisen_parameter": 1.6, "slope_cm-1_per_GPa": 1.6, "kinetic_energy_and_motion": "Ti 84%, P 16%"}, {"frequency_cm-1": 163, "symmetry": "B1u", "allowed_in": "neither Raman nor infrared", "gruneisen_parameter": 0.4, "slope_cm-1_per_GPa": 0.5, "kinetic_energy_and_motion": "Ti 82%, P 18%"}, {"frequency_cm-1": 172, "symmetry": "B2g", "allowed_in": "neither Raman nor infrared", "gruneisen_parameter": 2.0, "slope_cm-1_per_GPa": 2.2, "kinetic_energy_and_motion": "Ti 94%"}, {"frequency_cm-1": 174, "symmetry": "E2g", "allowed_in": "Raman", "gruneisen_parameter": 0.01, "slope_cm-1_per_GPa": 0.0, "kinetic_energy_and_motion": "Ti 78%, P 22%"}, {"frequency_cm-1": 198, "symmetry": "E2g", "allowed_in": "Raman", "gruneisen_parameter": 0.28, "slope_cm-1_per_GPa": 0.3, "kinetic_energy_and_motion": "Ti 86%"}, {"frequency_cm-1": 199, "symmetry": "B1g", "allowed_in": "neither Raman nor infrared", "gruneisen_parameter": 1.66, "slope_cm-1_per_GPa": 2.1, "kinetic_energy_and_motion": "Ti 100%"}, {"frequency_cm-1": 202, "symmetry": "A2u", "allowed_in": "infrared", "gruneisen_parameter": 1.67, "slope_cm-1_per_GPa": 2.2, "kinetic_energy_and_motion": "Ti 92%"}, {"frequency_cm-1": 203, "symmetry": "A1g", "allowed_in": "Raman", "gruneisen_parameter": 0.95, "slope_cm-1_per_GPa": 1.2, "kinetic_energy_and_motion": "Ti 83%, P 17%"}, {"frequency_cm-1": 210, "symmetry": "A2g", "allowed_in": "neither Raman nor infrared", "gruneisen_parameter": 1.74, "slope_cm-1_per_GPa": 2.3, "kinetic_energy_and_motion": "Ti 73%, P 27%"}, {"frequency_cm-1": 228, "symmetry": "E1g", "allowed_in": "Raman", "gruneisen_parameter": 0.91, "slope_cm-1_per_GPa": 1.3, "kinetic_energy_and_motion": "Ti 64%, P 36%"}, {"frequency_cm-1": 242, "symmetry": "E2u", "allowed_in": "neither Raman nor infrared", "gruneisen_parameter": 1.61, "slope_cm-1_per_GPa": 2.5, "kinetic_energy_and_motion": "Ti 58%, P 42%"}, {"frequency_cm-1": 243, "symmetry": "E1u", "allowed_in": "infrared", "gruneisen_parameter": 1.06, "slope_cm-1_per_GPa": 1.6, "kinetic_energy_and_motion": "Ti 95%"}, {"frequency_cm-1": 251, "symmetry": "A2u", "allowed_in": "infrared", "gruneisen_parameter": 2.1, "slope_cm-1_per_GPa": 3.4, "kinetic_energy_and_motion": "P 64%, Ti 36%; stretches Ti–P"}, {"frequency_cm-1": 257, "symmetry": "B2u", "allowed_in": "neither Raman nor infrared", "gruneisen_parameter": 1.49, "slope_cm-1_per_GPa": 2.5, "kinetic_energy_and_motion": "Ti 78%, P 22%"}, {"frequency_cm-1": 265, "symmetry": "E2g", "allowed_in": "Raman", "gruneisen_parameter": 1.2, "slope_cm-1_per_GPa": 2.0, "kinetic_energy_and_motion": "Ti 94%"}, {"frequency_cm-1": 265, "symmetry": "E1u", "allowed_in": "infrared", "gruneisen_parameter": 1.49, "slope_cm-1_per_GPa": 2.5, "kinetic_energy_and_motion": "Ti 80%, P 20%"}, {"frequency_cm-1": 277, "symmetry": "E2u", "allowed_in": "neither Raman nor infrared", "gruneisen_parameter": 1.9, "slope_cm-1_per_GPa": 3.4, "kinetic_energy_and_motion": "Ti 58%, P 42%; stretches Ti–P"}, {"frequency_cm-1": 297, "symmetry": "B2g", "allowed_in": "neither Raman nor infrared", "gruneisen_parameter": 1.11, "slope_cm-1_per_GPa": 2.1, "kinetic_energy_and_motion": "P 94%; stretches Ti–P"}, {"frequency_cm-1": 327, "symmetry": "E1g", "allowed_in": "Raman", "gruneisen_parameter": 1.79, "slope_cm-1_per_GPa": 3.8, "kinetic_energy_and_motion": "P 51%, Ti 49%; stretches Ti–P"}, {"frequency_cm-1": 342, "symmetry": "B1u", "allowed_in": "neither Raman nor infrared", "gruneisen_parameter": 1.1, "slope_cm-1_per_GPa": 2.4, "kinetic_energy_and_motion": "P 72%, Ti 28%; stretches Ti–P"}, {"frequency_cm-1": 364, "symmetry": "A1g", "allowed_in": "Raman", "gruneisen_parameter": 1.3, "slope_cm-1_per_GPa": 3.0, "kinetic_energy_and_motion": "P 83%, Ti 17%; stretches Ti–P"}, {"frequency_cm-1": 365, "symmetry": "E2g", "allowed_in": "Raman", "gruneisen_parameter": 1.57, "slope_cm-1_per_GPa": 3.7, "kinetic_energy_and_motion": "P 87%; stretches Ti–P"}, {"frequency_cm-1": 367, "symmetry": "E1u", "allowed_in": "infrared", "gruneisen_parameter": 1.54, "slope_cm-1_per_GPa": 3.6, "kinetic_energy_and_motion": "P 74%, Ti 26%; stretches Ti–P"}, {"frequency_cm-1": 372, "symmetry": "A2g", "allowed_in": "neither Raman nor infrared", "gruneisen_parameter": 1.24, "slope_cm-1_per_GPa": 3.0, "kinetic_energy_and_motion": "Ti 71%, P 29%"}, {"frequency_cm-1": 393, "symmetry": "E2g", "allowed_in": "Raman", "gruneisen_parameter": 1.44, "slope_cm-1_per_GPa": 3.6, "kinetic_energy_and_motion": "P 71%, Ti 29%; stretches Ti–P"}, {"frequency_cm-1": 398, "symmetry": "E1u", "allowed_in": "infrared", "gruneisen_parameter": 1.71, "slope_cm-1_per_GPa": 4.4, "kinetic_energy_and_motion": "P 73%, Ti 27%; stretches Ti–P"}, {"frequency_cm-1": 410, "symmetry": "B1u", "allowed_in": "neither Raman nor infrared", "gruneisen_parameter": 1.56, "slope_cm-1_per_GPa": 4.1, "kinetic_energy_and_motion": "Ti 90%"}, {"frequency_cm-1": 417, "symmetry": "B2u", "allowed_in": "neither Raman nor infrared", "gruneisen_parameter": 1.63, "slope_cm-1_per_GPa": 4.4, "kinetic_energy_and_motion": "P 78%, Ti 22%; stretches Ti–P"}, {"frequency_cm-1": 428, "symmetry": "A2g", "allowed_in": "neither Raman nor infrared", "gruneisen_parameter": 1.73, "slope_cm-1_per_GPa": 4.8, "kinetic_energy_and_motion": "Ti 56%, P 44%; stretches Ti–P"}], "bulk_modulus_GPa": 156, "percent_change_of_axes_for_1_percent_of_volume": {"a": 0.32, "c": 0.36}}, "structure": {"cell": {"a": 7.27, "c": 5.05}, "sites": [["Ti", "4d", "1/3", "2/3", 0], ["Ti", "6g", 0.2583, 0, 0.25], ["P", "6g", 0.6164, 0, 0.25]], "relaxed_in": "r²SCAN", "starting_structure": "a calculated one from the Materials Cloud three-dimensional crystals database, as copied in the data set Massive Atomic Diversity"}, "ground_state": {"method": "r²SCAN", "program": "dft", "energy_above_hull_meV_per_atom": 33, "magnetic_order": "ferromagnetic", "kind_of_order_is_decided_in_this_method": false}, "notes_on_the_results": {"notes": ["If it's really a metal, free electrons largely hide the infrared lines.", "A separate calculation of its harmonic spectrum, by frozen waves, found no imaginary mode at its own wavevectors.", "The remaining notes are on the crystal's structure and ground state.", "Another structure of this formula, one from the Materials Project in space group Pnma, lies 11 meV per atom below the crystal.", "The magnetic order is undecided, since the lowest states are too close to rank with confidence. DFT often gives a metal weak moments that the real one lacks, so this one's may not be real."]}, "run_times": {"this_property": ["r²SCAN relaxation in a fixed cell, 5 runs (16 atoms, 490 k-points, spin-polarised): from 24 s (2 steps) to 42 s (4 steps) on 16 vCPUs (AMD EPYC), summing to 2.7 min.", "r²SCAN finite-difference Γ-point phonons with their ground state, 3 runs (16 atoms, 490 k-points, spin-polarised): 8.9 to 9.6 min each on 16 vCPUs (Intel Xeon), summing to 28 min.", "Together these used 8.1 vCPU-hours."]}}